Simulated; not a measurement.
{"formula": "Si3N4", "space_group": "P6_3/m", "property": "a dopant's or impurity's charge states, levels and formation energy", "of": {"defect": "Ir on Si's site"}, "series": ["Guests on Si's site in Si3N4 (P6_3/m)", "Ir on Si's site in different crystals"], "results": {"r²SCAN": {"method": {"name": "r²SCAN supercell at one k-point, searched from several starting structures in PBEsol, corrected for its size, and set against HSE06's band edges, with the energies of the states that are stable or nearly so from a larger supercell of 168 atoms", "program": "VASP 6.6.1 for the supercells and the alignment of the band edges, and our DFT code for the host's permittivities, gap in HSE06 and competing phases, with our own scripts for the search, the relaxations and the size correction", "known_error": "As it's run here, against 33 measured levels of 4d and 5d metals on a site (21 in Si or Ge), this method was 0.18 eV off on average, or 14% of the gap (35% at worst), and mostly too high, where guessing mid-gap is 26% off. Any that it didn't find in the gap (5) count as at its edge. That passed our mark. The tests of the method as it's run here weren't blind: the calculation, and our rules for which values count, were refined after results on those cases had been seen, though nothing was fitted to them. Formation energies were checked only for 8 interstitial 3d metals in Si, and were 0.43 eV (16%) from measured ones on average, and mostly too low.", "formation_energies": "They are VASP's, all lowered by 0.12 eV, which is our DFT code's difference from it on single points at a charge of 0, each with its own elements. That is because VASP's PAW files here are lighter."}, "values": {"host_band_gap_in_HSE06_eV": 5.77, "stable_charges": [2, 1, 0, -1, -3, -4, -5], "transition_levels": [{"charges": "+2/+1", "above_valence_band_eV": 0.11, "below_conduction_band_eV": 5.66}, {"charges": "+1/0", "above_valence_band_eV": 1.8, "below_conduction_band_eV": 3.97}, {"charges": "0/-1", "above_valence_band_eV": 2.92, "below_conduction_band_eV": 2.85}, {"charges": "-1/-3", "above_valence_band_eV": 3.9, "below_conduction_band_eV": 1.87}, {"charges": "-3/-4", "above_valence_band_eV": 4.29, "below_conduction_band_eV": 1.48}, {"charges": "-4/-5", "above_valence_band_eV": 5.34, "below_conduction_band_eV": 0.43}], "formation_energy_with_fermi_level_at_valence_band_top_eV": {"+2": 4.5, "+1": 4.6, "0": 6.4, "-1": 9.32, "-2": 13.39, "-3": 17.11, "-4": 21.4, "-5": 26.74}, "formation_energy_with_fermi_level_in_mid_gap_eV": 6.4, "growth_for_these_energies": {"favours_the_defect": "most", "chemical_potentials_from_elements_at_0_K_eV": {"Ir": -0.06, "Si": -1.6}, "in_equilibrium_with": ["N₂ gas at 1000 K and 1 bar", "solid Ir₃Si₂ (structure by analogy)"]}, "unpaired_electrons": {"+2": 1, "+1": 0, "0": 1, "-1": null, "-3": 2, "-4": 1, "-5": 0}, "capture_of_a_carrier": {"charge_before": -1, "captures": "hole", "zero_phonon_line_eV": 2.92, "relaxation_energy_eV": 0.7, "mean_phonon_energy_meV": 97, "huang_rhys_factor": 7.2, "classical_barrier_to_nonradiative_capture_eV": 1.77, "emission_peak_if_radiative_eV": 2.22, "emission_width_at_300_K_eV": 0.63}}, "bader_charges": {"method": "Bader's partition of r²SCAN's density in our DFT code, on VASP's structures and spins, in units of e. They are usually much smaller than formal charges.", "by_the_cell's_charge": {"+2": {"guest": 1.57, "atom_that_it_replaces": 3.22, "nearest_neighbours": [{"element": "N", "count": 4, "mean_charge": -1.72, "in_the_perfect_crystal": -2.41}]}, "+1": {"guest": 1.46, "atom_that_it_replaces": 3.22, "nearest_neighbours": [{"element": "N", "count": 4, "mean_charge": -1.84, "in_the_perfect_crystal": -2.41}]}, "0": {"guest": 1.26, "atom_that_it_replaces": 3.22, "nearest_neighbours": [{"element": "N", "count": 4, "mean_charge": -1.97, "in_the_perfect_crystal": -2.41}]}, "−1": {"guest": 1.04, "atom_that_it_replaces": 3.22, "nearest_neighbours": [{"element": "N", "count": 4, "mean_charge": -2.08, "in_the_perfect_crystal": -2.41}]}, "−3": {"guest": -0.45, "atom_that_it_replaces": 3.22, "nearest_neighbours": [{"element": "N", "count": 3, "mean_charge": -1.79, "in_the_perfect_crystal": -2.41}]}, "−4": {"guest": -0.72, "atom_that_it_replaces": 3.22, "nearest_neighbours": [{"element": "Si", "count": 2, "mean_charge": 2.85, "in_the_perfect_crystal": 3.22}, {"element": "N", "count": 4, "mean_charge": -2.01, "in_the_perfect_crystal": -2.41}]}, "−5": {"guest": -0.8, "atom_that_it_replaces": 3.22, "nearest_neighbours": [{"element": "Si", "count": 2, "mean_charge": 2.8, "in_the_perfect_crystal": 3.22}, {"element": "N", "count": 4, "mean_charge": -2.14, "in_the_perfect_crystal": -2.41}]}}}, "second_code": {"method": "Our DFT code repeated the stable states in r²SCAN as single points on VASP's structures and spins, with its own PAW files and its own energies of the elements. It then searched each for a lower electronic state, with the spin free and the atoms held. The structures, the band edges, any change in a larger supercell and any hydrogen-like estimate are taken from the first calculation, so those aren't checked.", "levels_above_valence_band": {"(+2/+1)": {"VASP_eV": 0.11, "dft_eV": 0.14, "difference_as_percent_of_the_gap": 0.6}, "(+1/0)": {"VASP_eV": 1.8, "dft_eV": 1.86, "difference_as_percent_of_the_gap": 1.1}, "(0/−1)": {"VASP_eV": 2.92, "dft_eV": 2.96, "difference_as_percent_of_the_gap": 0.7}, "(−1/−3)": {"VASP_eV": 3.9, "dft_eV": 3.88, "difference_as_percent_of_the_gap": -0.2}, "(−3/−4)": {"VASP_eV": 4.29, "dft_eV": 4.29, "difference_as_percent_of_the_gap": 0.0}, "(−4/−5)": {"VASP_eV": 5.34, "dft_eV": 5.3, "difference_as_percent_of_the_gap": -0.7}}, "formation_energy_from_the_elements_in_mid_gap": {"VASP_eV": 8.06, "dft_eV": 7.94, "difference_as_percent": -1.5}, "search_by_charge": {"+2": "It found no state more than 0.05 eV lower.", "+1": "It found no state more than 0.05 eV lower.", "0": "It found no state more than 0.05 eV lower.", "−1": "It found no state more than 0.05 eV lower.", "−3": "It found no state more than 0.05 eV lower.", "−4": "It found no state more than 0.05 eV lower.", "−5": "It found no state more than 0.05 eV lower."}}, "g0w0": {"method": "Our DFT code ran G₀W₀ from r²SCAN, without spin–orbit coupling, on the host's own cell, with a k-mesh of 5×2×2, and on the defect's closed shells, with the supercell's 84 sites and one k-point. A closed shell's quasiparticle gives the level with the atoms held, and our own code corrects that for the cell's size, taking its charge as a point. VASP's energy of the relaxation that follows is added where an electron leaves, and subtracted where one arrives. A level that takes several electrons at once is the mean of its steps. These levels weren't converged in the cell's size or checked against measurements, and a d or f level can depend strongly on the functional from which G₀W₀ starts.", "host's_gap_eV": 6.64, "levels": {"(+2/+1)": {"r²SCAN's_level_as_percent_of_HSE06's_gap": 2, "G₀W₀'s_level_above_its_valence_band_eV": 0.08, "as_percent_of_its_gap": 1, "steps": [{"from_charge": 1, "to_charge": 2, "G₀W₀'s_level_with_the_atoms_held_eV": -0.25, "r²SCAN's_relaxation_energy_eV": 0.31, "change_in_a_larger_supercell_eV": 0.02}]}, "(+1/0)": {"r²SCAN's_level_as_percent_of_HSE06's_gap": 31, "G₀W₀'s_level_above_its_valence_band_eV": 1.91, "as_percent_of_its_gap": 29, "steps": [{"from_charge": 1, "to_charge": 0, "G₀W₀'s_level_with_the_atoms_held_eV": 2.58, "r²SCAN's_relaxation_energy_eV": 0.68, "change_in_a_larger_supercell_eV": 0.01}]}, "(−4/−5)": {"r²SCAN's_level_as_percent_of_HSE06's_gap": 93, "G₀W₀'s_level_above_its_valence_band_eV": 5.84, "as_percent_of_its_gap": 88, "steps": [{"from_charge": -5, "to_charge": -4, "G₀W₀'s_level_with_the_atoms_held_eV": 4.85, "r²SCAN's_relaxation_energy_eV": 0.51, "change_in_a_larger_supercell_eV": 0.48}]}}}}, "HSE06": {"method": {"name": "HSE06 supercell at one k-point, with the atoms relaxed from where r²SCAN left them after a search in PBEsol, and also from where the other hybrid did, and corrected for its size, with r²SCAN's changes of energy in a larger supercell of 168 atoms", "program": "Our DFT code, after the semilocal runs in VASP 6.6.1, with our own scripts for the search, the relaxations and the size correction", "known_error": "As it's run here, against 33 measured levels of 4d and 5d metals on a site (21 in Si or Ge), this method was 0.12 eV off on average, or 10% of the gap (32% at worst), and mostly too high, where guessing mid-gap is 26% off. Any that it didn't find in the gap (6) count as at its edge. That passed our mark. The tests of the method as it's run here weren't blind: the calculation, and our rules for which values count, were refined after results on those cases had been seen, though nothing was fitted to them."}, "values": {"host_band_gap_eV": 5.77, "stable_charges": [1, 0, -1, -3, -4, -5], "further_charges_may_be_stable": true, "transition_levels": [{"charges": "+1/0", "above_valence_band_eV": 1.62, "below_conduction_band_eV": 4.15}, {"charges": "0/-1", "above_valence_band_eV": 2.75, "below_conduction_band_eV": 3.02}, {"charges": "-1/-3", "above_valence_band_eV": 3.96, "below_conduction_band_eV": 1.81}, {"charges": "-3/-4", "above_valence_band_eV": 4.03, "below_conduction_band_eV": 1.73}, {"charges": "-4/-5", "above_valence_band_eV": 5.44, "below_conduction_band_eV": 0.33}], "capture_of_a_carrier": {"charge_before": 0, "captures": "electron", "zero_phonon_line_eV": 3.02, "relaxation_energy_eV": 0.73, "mean_phonon_energy_meV": 106, "huang_rhys_factor": 6.8, "classical_barrier_to_nonradiative_capture_eV": 1.8, "emission_peak_if_radiative_eV": 2.29, "emission_width_at_300_K_eV": 0.67}}}, "DD-RSH-CAM": {"method": {"name": "DD-RSH-CAM supercell at one k-point, with the atoms relaxed from where r²SCAN left them after a search in PBEsol, and also from where the other hybrid did, and corrected for its size, with r²SCAN's changes of energy in a larger supercell of 168 atoms", "program": "Our DFT code, after the semilocal runs in VASP 6.6.1, with our own scripts for the search, the relaxations and the size correction", "known_error": "As it's run here, against 31 measured levels of 4d and 5d metals on a site (21 in Si or Ge), this method was 0.17 eV off on average, or 13% of the gap (32% at worst), and mostly too high, where guessing mid-gap is 25% off. Any that it didn't find in the gap (6) count as at its edge. That passed our mark. It gave no value for 2 more. The tests of the method as it's run here weren't blind: the calculation, and our rules for which values count, were refined after results on those cases had been seen, though nothing was fitted to them."}, "values": {"host_band_gap_eV": 6.87, "stable_charges": [2, 1, 0, -1, -2, -4, -5], "transition_levels": [{"charges": "+2/+1", "above_valence_band_eV": 0.22, "below_conduction_band_eV": 6.65}, {"charges": "+1/0", "above_valence_band_eV": 2.12, "below_conduction_band_eV": 4.76}, {"charges": "0/-1", "above_valence_band_eV": 3.21, "below_conduction_band_eV": 3.66}, {"charges": "-1/-2", "above_valence_band_eV": 4.4, "below_conduction_band_eV": 2.47}, {"charges": "-2/-4", "above_valence_band_eV": 4.94, "below_conduction_band_eV": 1.93}, {"charges": "-4/-5", "above_valence_band_eV": 6.22, "below_conduction_band_eV": 0.65}], "capture_of_a_carrier": {"charge_before": 0, "captures": "electron", "zero_phonon_line_eV": 3.66, "relaxation_energy_eV": 0.79, "mean_phonon_energy_meV": 107, "huang_rhys_factor": 7.3, "classical_barrier_to_nonradiative_capture_eV": 2.63, "emission_peak_if_radiative_eV": 2.88, "emission_width_at_300_K_eV": 0.69}}}}, "agreement": "The functionals r²SCAN, HSE06 and DD-RSH-CAM agree that this defect can turn positive (a donor level) or negative (an acceptor level), but not on its charges: in r²SCAN it is stable at a charge of +2, +1, 0, −1, −3, −4 and −5; in HSE06 at +1, 0, −1, −3, −4 and −5; in DD-RSH-CAM at +2, +1, 0, −1, −2, −4 and −5. A level counts here however deep it is, and needn't dope the crystal. Further charges may be stable in HSE06. Of the levels that can be compared, (0/−1) differs most: r²SCAN, HSE06 and DD-RSH-CAM put it 51%, 48% and 47% of the way up their gaps, and differ by 4% of the gap. These results aren't independent: the hybrids start from r²SCAN's structures and spins, or from each other's, and try no other charge, and r²SCAN takes HSE06's band edges. At a charge of −2 the two hybrids ended in different structures. Each tried the other's only where its notes say so, and no value of r²SCAN's comes from either. At a charge of −2 their spins differ, with a net moment of 1 μB in r²SCAN, 1 μB in HSE06 and 3 μB in DD-RSH-CAM.", "formation_energy_from_the_elements_in_mid_gap": {"about": "The guest comes from its element at 0 K, and any atom that it replaces returns to its own, so no compound limits their chemical potentials. The Fermi level is in the middle of HSE06's gap, and each method has its own lowest charge there. The elements have r²SCAN's structures and magnetic orders in each method, but for weak moments and moves worth under 0.05 eV, and any change that r²SCAN found in a larger supercell is added in each. Unless it's noted otherwise, the r²SCAN and rev-vdW-DF2 values are VASP's, shifted by our DFT code's difference from it on single points in r²SCAN. The HSE06 value comes from the same code and supercells as its levels, with no dispersion forces. The rev-vdW-DF2 value comes from single points in VASP on r²SCAN's structures and spins, at each charge within 0.5 eV of the lowest in r²SCAN. HSE06's and rev-vdW-DF2's formation energies haven't been checked against measurements. The charge in mid-gap is 0 in r²SCAN, −1 in HSE06, 0 in rev-vdW-DF2. HSE06's value rests on elemental Ir, and a hybrid is poorly suited to a metal with partly filled d bands.", "r²SCAN": {"program": "VASP, shifted towards our DFT code", "charge": 0, "energy_eV": 7.94}, "HSE06": {"program": "our DFT code", "charge": -1, "energy_eV": 7.62, "by_charge_with_fermi_level_at_valence_band_top_eV": {"+1": 6.14, "0": 7.76, "−1": 10.51, "−3": 18.43, "−4": 22.47, "−5": 27.9}}, "rev-vdW-DF2": {"program": "VASP, shifted towards our DFT code", "charge": 0, "energy_eV": 7.76}, "agreement": {"on_the_sign": "they agree", "spread_eV": 0.32, "spread_as_percent_of_the_mean_size": 4}}, "explaining_quantities": {"about": "These are for the first supercell, and the charges that came out stable, except those whose energy is only an estimate. Each functional relaxes from the last one's structure, and stops once it's predicted to gain under 8 meV more (16 in r²SCAN, after its first step), so distances may be a few hundredths of an Å off its own minimum, or still the last one's. One k-point can split bonds that should be equal, by as much as 6% for a soft centre in a narrow gap, and so a splitting of that size doesn't show a real distortion. A guest's move off its site may be false too. Orbitals are Kohn–Sham ones at the supercell's one k-point, which misses the band edges, and count from that functional's own valence-band top with no correction for the cell's charge, so they aren't transition levels. The nearest atoms needn't all be bonded.", "host_band_edges_on_r²SCAN's_structure_with_the_mean_potentials_aligned": {"r²SCAN": {"valence_band_top_eV": 0.0, "conduction_band_bottom_eV": 4.98}, "HSE06": {"valence_band_top_eV": -0.69, "conduction_band_bottom_eV": 5.08}}, "host_static_permittivity_in_r²SCAN_principal_values": [7.8, 7.8, 7.8], "r²SCAN": {"moments_and_shares": "within VASP's atomic spheres", "nearest_atoms_of_the_replaced_atom_Å": {"N": [1.73, 1.73, 1.74, 1.74]}, "by_charge": {"+2": {"nearest_atoms_Å": {"N": [1.84, 1.9, 1.9, 1.95]}, "guest_off_its_site_Å": 0.22, "largest_move_of_a_host_atom_Å": 0.22, "the_cell's_moment_μB": 1, "moment_on_the_guest_μB": 0.29, "highest_filled_orbital": {"eV": -0.36, "percent_on_the_guest": 5}, "lowest_empty_orbital": {"eV": 0.05, "percent_on_the_guest": 40}}, "+1": {"nearest_atoms_Å": {"N": [1.84, 1.94, 1.94, 1.99]}, "guest_off_its_site_Å": 0.29, "largest_move_of_a_host_atom_Å": 0.25, "the_cell's_moment_μB": 0, "highest_filled_orbital": {"eV": 0.0, "percent_on_the_guest": 40}, "lowest_empty_orbital": {"eV": 1.46, "percent_on_the_guest": 59}}, "0": {"nearest_atoms_Å": {"N": [1.88, 1.99, 2.0, 2.05]}, "guest_off_its_site_Å": 0.36, "largest_move_of_a_host_atom_Å": 0.36, "the_cell's_moment_μB": 1, "moment_on_the_guest_μB": 0.56, "highest_filled_orbital": {"eV": 1.18, "percent_on_the_guest": 57}, "lowest_empty_orbital": {"eV": 2.13, "percent_on_the_guest": 62}}, "-1": {"is_settled": false, "nearest_atoms_Å": {"N": [1.96, 2.03, 2.06, 2.07]}, "guest_off_its_site_Å": 0.35, "largest_move_of_a_host_atom_Å": 0.41, "the_cell's_moment_μB": 2, "moment_on_the_guest_μB": 1.17, "highest_filled_orbital": {"eV": 1.89, "percent_on_the_guest": 62}, "lowest_empty_orbital": {"eV": 2.91, "percent_on_the_guest": 71}}, "-3": {"nearest_atoms_Å": {"N": [1.86, 2.24, 2.26, 2.27], "Si": [2.29, 2.3]}, "guest_off_its_site_Å": 0.93, "largest_move_of_a_host_atom_Å": 1.9, "the_cell's_moment_μB": 2, "moment_on_the_guest_μB": 0.49, "highest_filled_orbital": {"eV": 1.35, "percent_on_the_guest": 51}, "lowest_empty_orbital": {"eV": 2.65, "percent_on_the_guest": 39}}, "-4": {"nearest_atoms_Å": {"N": [1.96, 2.26, 2.28, 2.29], "Si": [2.26, 2.26]}, "guest_off_its_site_Å": 0.93, "largest_move_of_a_host_atom_Å": 2.04, "the_cell's_moment_μB": 1, "moment_on_the_guest_μB": 0.16, "highest_filled_orbital": {"eV": 1.83, "percent_on_the_guest": 45}, "lowest_empty_orbital": {"eV": 3.64, "percent_on_the_guest": 29}}, "-5": {"nearest_atoms_Å": {"N": [2.05, 2.26, 2.26, 2.26], "Si": [2.26, 2.26]}, "guest_off_its_site_Å": 0.85, "largest_move_of_a_host_atom_Å": 2.24, "the_cell's_moment_μB": 0, "highest_filled_orbital": {"eV": 2.39, "percent_on_the_guest": 35}, "lowest_empty_orbital": {"eV": 4.99, "percent_on_the_guest": 48}}}}, "HSE06": {"moments_and_shares": "Hirshfeld's and Voronoi's, in our DFT code", "nearest_atoms_of_the_replaced_atom_Å": {"N": [1.73, 1.73, 1.74, 1.74]}, "by_charge": {"+1": {"nearest_atoms_Å": {"N": [1.81, 1.91, 1.91, 1.97]}, "guest_off_its_site_Å": 0.29, "largest_move_of_a_host_atom_Å": 0.24, "the_cell's_moment_μB": 0, "highest_filled_orbital": {"eV": -0.06, "percent_on_the_guest": 23}, "lowest_empty_orbital": {"eV": 2.52, "percent_on_the_guest": 42}}, "0": {"nearest_atoms_Å": {"N": [1.86, 1.97, 1.97, 2.03]}, "guest_off_its_site_Å": 0.37, "largest_move_of_a_host_atom_Å": 0.34, "the_cell's_moment_μB": 1, "moment_on_the_guest_μB": 0.57, "highest_filled_orbital": {"eV": 1.17, "percent_on_the_guest": 39}, "lowest_empty_orbital": {"eV": 3.18, "percent_on_the_guest": 48}}, "-1": {"nearest_atoms_Å": {"N": [1.94, 2.01, 2.03, 2.04]}, "guest_off_its_site_Å": 0.34, "largest_move_of_a_host_atom_Å": 0.38, "the_cell's_moment_μB": 2, "moment_on_the_guest_μB": 1.2, "highest_filled_orbital": {"eV": 1.93, "percent_on_the_guest": 42}, "lowest_empty_orbital": {"eV": 4.05, "percent_on_the_guest": 51}}, "-3": {"nearest_atoms_Å": {"N": [1.84, 2.22, 2.23, 2.25], "Si": [2.29, 2.29]}, "guest_off_its_site_Å": 0.9, "largest_move_of_a_host_atom_Å": 1.87, "the_cell's_moment_μB": 2, "moment_on_the_guest_μB": 0.56, "highest_filled_orbital": {"eV": 1.29, "percent_on_the_guest": 38}, "lowest_empty_orbital": {"eV": 3.78, "percent_on_the_guest": 25}}, "-4": {"nearest_atoms_Å": {"N": [1.93, 2.23, 2.24, 2.24], "Si": [2.26, 2.26]}, "guest_off_its_site_Å": 0.87, "largest_move_of_a_host_atom_Å": 2.03, "the_cell's_moment_μB": 1, "moment_on_the_guest_μB": 0.21, "highest_filled_orbital": {"eV": 1.43, "percent_on_the_guest": 36}, "lowest_empty_orbital": {"eV": 4.17, "percent_on_the_guest": 18}}, "-5": {"nearest_atoms_Å": {"N": [2.04, 2.23, 2.24, 2.24], "Si": [2.26, 2.26]}, "guest_off_its_site_Å": 0.84, "largest_move_of_a_host_atom_Å": 2.22, "the_cell's_moment_μB": 0, "highest_filled_orbital": {"eV": 2.43, "percent_on_the_guest": 21}, "lowest_empty_orbital": {"eV": 5.94, "percent_on_the_guest": 12}}}}, "DD-RSH-CAM": {"moments_and_shares": "Hirshfeld's and Voronoi's, in our DFT code", "nearest_atoms_of_the_replaced_atom_Å": {"N": [1.73, 1.74, 1.74, 1.74]}, "by_charge": {"+2": {"nearest_atoms_Å": {"N": [1.81, 1.85, 1.85, 1.92]}, "guest_off_its_site_Å": 0.19, "largest_move_of_a_host_atom_Å": 0.2, "the_cell's_moment_μB": 1, "moment_on_the_guest_μB": 0.32, "highest_filled_orbital": {"eV": -0.39, "percent_on_the_guest": 1}, "lowest_empty_orbital": {"eV": 1.96, "percent_on_the_guest": 30}}, "+1": {"nearest_atoms_Å": {"N": [1.81, 1.9, 1.9, 1.96]}, "guest_off_its_site_Å": 0.27, "largest_move_of_a_host_atom_Å": 0.22, "the_cell's_moment_μB": 0, "highest_filled_orbital": {"eV": -0.14, "percent_on_the_guest": 18}, "lowest_empty_orbital": {"eV": 3.65, "percent_on_the_guest": 42}}, "0": {"nearest_atoms_Å": {"N": [1.85, 1.96, 1.97, 2.02]}, "guest_off_its_site_Å": 0.35, "largest_move_of_a_host_atom_Å": 0.33, "the_cell's_moment_μB": 1, "moment_on_the_guest_μB": 0.6, "highest_filled_orbital": {"eV": 1.07, "percent_on_the_guest": 36}, "lowest_empty_orbital": {"eV": 4.28, "percent_on_the_guest": 42}}, "-1": {"nearest_atoms_Å": {"N": [1.93, 2.01, 2.02, 2.05]}, "guest_off_its_site_Å": 0.31, "largest_move_of_a_host_atom_Å": 0.37, "the_cell's_moment_μB": 2, "moment_on_the_guest_μB": 1.27, "highest_filled_orbital": {"eV": 1.76, "percent_on_the_guest": 40}, "lowest_empty_orbital": {"eV": 5.34, "percent_on_the_guest": 50}}, "-2": {"nearest_atoms_Å": {"N": [2.01, 2.06, 2.06, 2.11]}, "guest_off_its_site_Å": 0.19, "largest_move_of_a_host_atom_Å": 0.36, "the_cell's_moment_μB": 3, "moment_on_the_guest_μB": 2.06, "highest_filled_orbital": {"eV": 2.37, "percent_on_the_guest": 45}, "lowest_empty_orbital": {"eV": 6.06, "percent_on_the_guest": 49}}, "-4": {"nearest_atoms_Å": {"N": [1.93, 2.24, 2.25, 2.25], "Si": [2.27, 2.27]}, "guest_off_its_site_Å": 0.87, "largest_move_of_a_host_atom_Å": 2.03, "the_cell's_moment_μB": 1, "moment_on_the_guest_μB": 0.17, "highest_filled_orbital": {"eV": 1.47, "percent_on_the_guest": 36}, "lowest_empty_orbital": {"eV": 5.67, "percent_on_the_guest": 14}}, "-5": {"nearest_atoms_Å": {"N": [2.03, 2.25, 2.25, 2.26], "Si": [2.26, 2.26]}, "guest_off_its_site_Å": 0.85, "largest_move_of_a_host_atom_Å": 2.2, "the_cell's_moment_μB": 0, "highest_filled_orbital": {"eV": 2.51, "percent_on_the_guest": 19}, "lowest_empty_orbital": {"eV": 7.07, "percent_on_the_guest": 8}}}}}, "structure": {"host": {"relaxed_in": "r²SCAN", "relaxed_by": "our DFT code", "cell": {"a": 7.606, "c": 2.906}, "sites": [["Si", "6h", 0.1754, 0.406, 0.25], ["N", "2c", "1/3", "2/3", 0.25], ["N", "6h", 0.3303, 0.2991, 0.25]], "starting_structure": "a measured one from the Crystallography Open Database"}, "defect_in_r²SCAN": {"supercell_vectors_Å": [[3.803, -6.587, 5.812], [-7.606, 0.0, 5.812], [-3.803, -6.587, -5.812]], "the_16_nearest_atoms_from_the_guest_by_charge_Å": {"+2": [["N", 0.41, 1.8, -0.02], ["N", -0.68, -0.73, 1.62], ["N", -0.67, -0.72, -1.62], ["N", 1.77, -0.82, -0.01], ["N", -2.24, 1.45, 0.0], ["Si", -1.07, 2.75, 0.0], ["Si", 0.2, -0.13, 3.0], ["Si", 0.21, -0.11, -3.01], ["Si", -2.13, -1.71, -1.48], ["Si", -2.13, -1.72, 1.48], ["Si", 2.11, 2.34, -0.01], ["Si", 2.61, -1.28, 1.48], ["Si", 2.6, -1.29, -1.49], ["N", 0.38, 1.58, 2.86], ["N", -2.01, -2.61, -0.01], ["N", 0.4, 1.6, -2.89]], "+1": [["N", 0.46, 1.78, -0.01], ["N", -0.61, -0.83, -1.64], ["N", -0.6, -0.86, 1.63], ["N", 1.8, -0.85, 0.0], ["N", -2.18, 1.39, 0.0], ["Si", -1.01, 2.71, 0.0], ["Si", 0.24, -0.22, 2.98], ["Si", 0.25, -0.19, -2.98], ["Si", -2.06, -1.77, 1.48], ["Si", -2.06, -1.76, -1.48], ["Si", 2.15, 2.29, -0.01], ["N", 0.42, 1.51, 2.87], ["Si", 2.63, -1.32, 1.47], ["Si", 2.63, -1.33, -1.47], ["N", 0.44, 1.53, -2.89], ["N", -1.99, -2.67, 0.0]], "0": [["N", 0.54, 1.8, -0.03], ["N", -0.59, -0.98, -1.63], ["N", -0.57, -1.03, 1.61], ["N", 1.85, -0.88, -0.01], ["N", -2.13, 1.32, -0.01], ["Si", -0.94, 2.64, -0.01], ["Si", 0.24, -0.34, 2.93], ["Si", 0.26, -0.29, -2.94], ["Si", -2.03, -1.87, 1.47], ["Si", -2.03, -1.87, -1.49], ["Si", 2.19, 2.24, -0.02], ["N", 0.43, 1.4, 2.85], ["N", 0.47, 1.45, -2.89], ["Si", 2.65, -1.38, 1.44], ["Si", 2.64, -1.39, -1.46], ["N", -2.01, -2.78, -0.01]], "-1, not settled": [["N", 0.58, 1.87, -0.1], ["N", -0.55, -1.01, 1.67], ["N", 1.87, -0.85, -0.04], ["N", -0.61, -0.88, -1.77], ["N", -2.11, 1.37, -0.05], ["Si", -0.88, 2.67, -0.06], ["Si", 0.27, -0.27, 2.91], ["Si", 0.28, -0.21, -3.0], ["Si", -1.99, -1.81, 1.44], ["Si", -1.98, -1.79, -1.55], ["Si", 2.19, 2.29, -0.06], ["N", 0.46, 1.47, 2.85], ["Si", 2.67, -1.32, 1.4], ["Si", 2.66, -1.33, -1.49], ["N", -1.97, -2.71, -0.06], ["N", 0.5, 1.52, -2.97]], "-3": [["N", 0.07, -1.86, 0.0], ["N", -1.6, 0.08, 1.57], ["N", -1.61, 0.09, -1.58], ["N", -0.41, 2.24, 0.01], ["Si", 1.62, -0.5, 1.54], ["Si", 1.62, -0.49, -1.55], ["Si", -0.74, 0.55, 2.91], ["Si", -0.74, 0.57, -2.91], ["Si", 1.09, 2.96, -0.01], ["N", 0.85, -0.11, -3.06], ["N", 0.85, -0.13, 3.06], ["N", 1.97, -2.24, -1.54], ["N", 1.99, -2.24, 1.53], ["Si", -2.92, -0.92, 1.45], ["Si", -2.92, -0.92, -1.48], ["Si", 1.68, -3.06, 0.0]], "-4": [["N", -0.07, -1.96, 0.03], ["Si", 1.6, -0.49, 1.51], ["Si", 1.6, -0.48, -1.52], ["N", -1.62, 0.07, 1.58], ["N", -1.62, 0.07, -1.6], ["N", -0.43, 2.25, 0.01], ["Si", -0.75, 0.54, 2.9], ["Si", -0.75, 0.56, -2.91], ["Si", 1.07, 2.94, -0.01], ["N", 0.85, -0.12, 3.05], ["N", 0.85, -0.1, -3.06], ["Si", 1.46, -2.92, 0.0], ["N", 1.94, -2.23, -1.56], ["N", 1.97, -2.23, 1.55], ["Si", -2.93, -0.92, 1.44], ["Si", -2.93, -0.93, -1.48]], "-5": [["N", -0.41, -2.01, 0.0], ["Si", 1.61, -0.53, 1.49], ["Si", 1.61, -0.52, -1.5], ["N", -1.61, 0.06, 1.58], ["N", -0.37, 2.23, 0.01], ["N", -1.6, 0.07, -1.6], ["Si", 1.05, -2.75, 0.0], ["Si", -0.7, 0.49, 2.9], ["Si", -0.7, 0.53, -2.91], ["Si", 1.13, 2.9, -0.01], ["N", 0.9, -0.14, -3.05], ["N", 0.89, -0.18, 3.05], ["N", 1.91, -2.28, -1.49], ["N", 1.92, -2.28, 1.49], ["Si", -2.88, -0.97, -1.47], ["Si", -2.89, -0.98, 1.45]]}}}, "notes": {"on all the methods": ["Charges from +3 to −5 were calculated, in a supercell of 84 atoms whose images lie 9.6 Å apart. There, at one mean-value k-point, away from Γ, VASP relaxed 132 defect structures with PBEsol, and then, with r²SCAN, the best at each charge that the defect held. A relaxation stops, often at its first step in the second functional, once it is predicted to gain under 4 meV more in the first or 8 meV in the second (16 after its first step), and that gain is counted. One that runs out of steps may have up to 50 meV left. The size correction (after Kumagai and Oba) uses a static permittivity of 7.7 to 7.8 by axis. Of the structures in PBEsol, 72 began from random distortions, at charges of +2, +1, 0, −1, −2, −3, −4 and −5, and one of these came to no usable end. Where PBEsol left other forms near the best there, the lowest few were relaxed in r²SCAN too. Last, five in PBEsol began from the best structure of a nearby charge. That stage, with its finds carried to nearby charges, lowered the first supercell's own state by 0.63 eV at −3, 0.88 eV at −4 and 1.34 eV at −5.", "Only the nearest neighbours are listed, so longer bonds may be left out.", "Every value leaves out spin–orbit coupling, which in r²SCAN hardly changes the host's gap. It is strong in the 5d shell of Ir, so any level or spin that involves that shell is less sure.", "The host was relaxed with its symmetry kept. On a coarser k-mesh that both codes took, VASP's gap with the supercell's PAW files differs from our DFT code's in HSE06 by −0.003 eV (−0.1%), and in DD-RSH-CAM by +0.005 eV (+0.1%).", "DD-RSH-CAM's share of exact exchange comes from the electronic permittivity in r²SCAN, and wasn't made self-consistent. Fitted to the screening in the random-phase approximation on r²SCAN's bands, its inverse range is 1.46 Å⁻¹.", "The search can still miss a lower structure. In 91 settled defects of a random sample, twelve further random starting structures at each charge that they held lowered the least energy at some Fermi level by over 0.1 eV in 11, in r²SCAN's first supercell. The median of those falls was 0.4 eV (17% of the gap), and the largest 1.9 eV. Counting unstable charges too, 27 of 424 states fell by over 0.1 eV. This record's values include no such further random structures.", "To scale any error here, 0.1 eV is 1.7% of this crystal's gap in HSE06. The tests and other runs of ours that the methods' notes cite mostly used earlier builds of the programs."], "on r²SCAN": ["Aligned by the mean electrostatic potential, HSE06's valence-band top lies 0.69 eV below r²SCAN's, and its conduction-band bottom 0.10 eV above r²SCAN's, whose gap is 4.98 eV with the supercell's settings. Unless it is said below, a deep level stays put while those edges move, so its depth changes by that edge's shift.", "With r²SCAN, VASP also relaxed the states that are stable or nearly so in a larger supercell, of 168 atoms whose images lie 13.2 Å apart, and corrected them likewise. That changed their energies by −0.03 eV at +2, −0.01 eV at +1, 0.00 eV at 0, −0.01 eV at −1, +0.01 eV at −2, +0.09 eV at −3, +0.29 eV at −4 and +0.77 eV at −5. The results include those changes, while the structures and the relaxation that follows a capture are the first cell's. Any other charge takes the change of the nearest one that was repeated. Counting from the valence-band top, the first cell alone gave (+2/+1) at 0.09 eV; (+1/0) at 1.78 eV; (0/−1) at 2.92 eV; (−1/−3) at 3.85 eV; (−3/−4) at 4.09 eV; (−4/−5) at 4.86 eV. A still larger cell might move (−3/−4) and (−4/−5) by up to as much again, either way.", "The level (−1/−3) takes more than one electron at once (negative U), and there the charge −2 lies 0.17 eV higher.", "At a charge of −1, with two unpaired electrons and 73% of the atoms' spin on one Ir, it has 4 N at 1.96 to 2.07 Å, where Si had 4 N at 1.73 Å, and lies 0.4 Å off the site. At a charge of 0, with one unpaired electron and 67% of the atoms' spin on one Ir, it has 4 N at 1.88 to 2.05 Å, where Si had 4 N at 1.73 Å, and lies 0.4 Å off the site. At a charge of +1, it has 4 N at 1.84 to 1.99 Å, where Si had 4 N at 1.73 Å, and lies 0.3 Å off the site. At a charge of −3, with two unpaired electrons and 90% of the atoms' spin on one N and one Ir, it has 3 N at 1.86 to 2.26 Å, where Si had 4 N at 1.73 Å (of which 1 N is now 2.27 Å away), and lies 0.9 Å off the site, and one N atom has moved 1.9 Å off its site. At a charge of +2, with one unpaired electron and 74% of the atoms' spin on one Ir and two N, it has 4 N at 1.84 to 1.95 Å, where Si had 4 N at 1.73 Å.", "At a charge of −1 the defect can capture a hole from the valence-band top, which frees 2.92 eV. The atoms then move, by 1.3 amu^½ Å in mass-weighted distance, and give 0.70 eV to phonons, so the emission peaks at 2.22 eV. Of that relaxation, 0.23 eV is the correction for the cell's size, mostly for the ions' polarisation beyond it. The motion and its forces are only those within the cell. By the forces that set off that motion, the phonons' mean energy is 97 meV, and so the Huang–Rhys factor is 7.2. That makes the band 0.61 eV wide at half its height in the cold, and 0.63 eV at 300 K. The two states' parabolas cross 1.8 eV up, which is the classical barrier to capture without light. Any error in HSE06's gap passes into these energies. Stiff modes rule the phonons' mean energy, so the Huang–Rhys factor is a lower bound. This isn't the light of a transition within Ir's own d or f shells, which wasn't calculated. The hole is taken from its band's edge, though by this method it first traps itself in this crystal, by 0.16 eV, which would lower the zero-phonon line by as much. In our tests of an earlier version of this method in GaN, emission peaks were 0.15 to 0.9 eV too low, or 4 to 26% of its gap.", "Where Ir has a partly filled d or f shell, its levels are less sure, since r²SCAN misplaces such a shell. The spin isn't settled, since in the first supercell, with no unpaired electrons the charge of −1 lies only about 0.01 eV higher than with two. That near the valence-band top, and at so high a charge, (+2/+1) may not lie in the gap at all, given the error of the correction for the cell's size. At a charge of −5 the correction for the cell's size is 5.1 eV. It takes the charge as a point, and hasn't been tested here at so high a charge, so what rests on that state is less sure than usual.", "These numbers aren't settled, and are only for information. With the Fermi level at the valence-band top, the formation energy came out at 6.42 eV at a charge of +3.", "N₂ is taken as no richer than at 1000 K and 1 bar, and all else is at 0 K. With the Fermi level less than 0.42 eV below the conduction-band bottom its energy is below zero, so it would form until it had pushed the Fermi level back.", "The size correction reaches 5.1 eV in the first supercell, so the energy at a charge of −3, −4 and −5 is less sure. The level (+2/+1) lies inside r²SCAN's own valence band, and would leave the gap if it moved with that edge to HSE06's. By this method, the last hole at a charge of +2 is bound hardly more deeply, if at all, than one that traps itself in the perfect crystal, which gains 0.16 eV with its self-interaction avoided. So it may belong or pass to the host, and that charge may not be stable. By this method, the last electron at a charge of −5 is bound hardly more deeply, if at all, than one that traps itself in the perfect crystal, which gains perhaps 0.28 eV with its self-interaction avoided. So it may belong or pass to the host, and that charge may not be stable. Its structure at a charge of −4 and −5 isn't described here, and may differ by bonds that are broken or made. HSE06 often makes so wide a gap too narrow, by a few tenths of an eV or, in the widest, by over 2 eV, so levels may lie further from one edge or both than is given, and one just inside the true gap may be missed. The edges' error also passes into the formation energies of charged states, and of those with a shallow or localised carrier.", "The chemical potentials rest on energies at 0 K in r²SCAN, by our DFT code, of the elements, the host and any competing phases, each relaxed within its symmetry and searched for lower magnetic states in small cells. Those phases were picked from lists of known and predicted crystals by earlier calculations and learned potentials' estimates, so one may have been missed. Unmeasured cells that seem to be only the host with a little of the guest weren't counted.", "The potentials depend on a compound of which our lists have no measured structure. If it isn't really so stable, the defect would usually cost less."], "on HSE06": ["Our DFT code then relaxed the perfect cell and 14 of the defect's structures in HSE06, on the same lattice. The perfect cell's atoms hardly moved. The valence-band top and the gap of 5.77 eV are HSE06's by our DFT code for the crystal's own cell, whose atoms were relaxed likewise, but on a k-mesh and with its symmetry kept. That hardly changed the gap.", "At each structure's end our DFT code searched for a lower electronic state, with the net spin free. The atoms were held in that search, so it can miss a state that is lower only once they have moved. For the states that count it found none more than 0.03 eV lower.", "At a charge of −2 the defect was also relaxed from the structure and spin that it has in DD-RSH-CAM, which gave no clearly lower state that it holds tightly. At a charge of −4 the defect was also relaxed from the structure and spin that it has in DD-RSH-CAM, which gave the state that counts, whose gain on relaxing is from there.", "With r²SCAN, VASP also relaxed the states that are stable or nearly so in a larger supercell, of 168 atoms whose images lie 13.2 Å apart, and corrected them likewise. That changed their energies by −0.03 eV at +2, −0.01 eV at +1, 0.00 eV at 0, −0.01 eV at −1, +0.01 eV at −2, +0.09 eV at −3, +0.29 eV at −4 and +0.77 eV at −5. HSE06 wasn't run in that cell, and its energies at those charges are given the same changes. A still larger cell might move a level by up to as much again, either way. Any other charge takes the change of the nearest one that was repeated.", "As the Fermi level rises through the gap, the defect's charge goes from +1 to 0, then −1, then −3, then −4, then −5. (+1/0) lies 1.62 eV above the valence-band top and 4.15 eV below the conduction-band bottom. (0/−1) lies 2.75 eV above the valence-band top and 3.02 eV below the conduction-band bottom. (−1/−3) lies 3.96 eV above the valence-band top and 1.81 eV below the conduction-band bottom. It takes more than one electron at once, but there the charge −2 lies 0.00 eV higher, so near that a negative U isn't shown. (−3/−4) lies 4.03 eV above the valence-band top and 1.73 eV below the conduction-band bottom. (−4/−5) lies 5.44 eV above the valence-band top and 0.33 eV below the conduction-band bottom.", "Counting from the valence-band top, the study from r²SCAN's energies, in the same gap, has (+2/+1) at 0.11 eV; (+1/0) at 1.80 eV; (0/−1) at 2.92 eV; (−1/−3) at 3.90 eV; (−3/−4) at 4.29 eV; (−4/−5) at 5.34 eV.", "At a charge of −1, with two unpaired electrons and 60% of the atoms' spin on one Ir, it has 4 N at 1.94 to 2.04 Å, where Si had 4 N at 1.73 Å, and lies 0.3 Å off the site. At a charge of 0, with one unpaired electron and 57% of the atoms' spin on one Ir, it has 4 N at 1.86 to 2.03 Å, where Si had 4 N at 1.73 Å, and lies 0.4 Å off the site. At a charge of +1, it has 4 N at 1.81 to 1.97 Å, where Si had 4 N at 1.73 Å, and lies 0.3 Å off the site. At a charge of −3, with two unpaired electrons and 84% of the atoms' spin on one N and one Ir, it has 3 N at 1.84 to 2.23 Å, where Si had 4 N at 1.73 Å (of which 1 N is now 2.25 Å away), and lies 0.9 Å off the site, and one N atom has moved 1.9 Å off its site. At a charge of −4, with one unpaired electron and 61% of the atoms' spin on one N, it has 4 N at 1.93 to 2.24 Å and 2 Si at 2.26 Å, where Si had 4 N at 1.73 Å, and lies 0.9 Å off the site, and one N atom has moved 2.0 Å off its site.", "The defect's own relaxation in HSE06 gained 0.20 eV at +3, 0.08 eV at +2, 0.05 eV at +1, 0.05 eV at 0, 0.04 eV at −1, 0.02 eV at −2, 0.04 eV at −3, 0.02 eV at −4 and 0.02 eV at −5.", "At a charge of 0 the defect can capture an electron from the conduction-band bottom, which frees 3.02 eV. The atoms then move, by 1.4 amu^½ Å in mass-weighted distance, and give 0.73 eV to phonons, so the emission peaks at 2.29 eV. Of that relaxation, 0.24 eV is the correction for the cell's size, mostly for the ions' polarisation beyond it. The motion and its forces are only those within the cell. By the forces that set off that motion, the phonons' mean energy is 106 meV, and so the Huang–Rhys factor is 6.8. That makes the band 0.66 eV wide at half its height in the cold, and 0.67 eV at 300 K. The two states' parabolas cross 1.8 eV up, which is the classical barrier to capture without light. Any error in HSE06's gap passes into these energies. Stiff modes rule the phonons' mean energy, so the Huang–Rhys factor is a lower bound. This isn't the light of a transition within Ir's own d or f shells, which wasn't calculated. This hybrid's light, as it's calculated here, wasn't checked against measurement.", "Where Ir has a partly filled d or f shell, its levels are less sure, since its starting structures and spins come from semilocal functionals, and a hybrid too can misplace such a shell. At a charge of −5 the correction for the cell's size is 5.2 eV. It takes the charge as a point, and hasn't been tested here at so high a charge, so what rests on that state is less sure than usual.", "In the study in r²SCAN, the last electron at a charge of −5 is bound hardly more deeply, if at all, than one that traps itself in the perfect crystal, which gains perhaps 0.28 eV with its self-interaction avoided. So it may belong or pass to the host, and that charge may not be stable. HSE06 often makes so wide a gap too narrow, by a few tenths of an eV or, in the widest, by over 2 eV, so levels may lie further from one edge or both than is given, and one just inside the true gap may be missed.", "The search can miss holes that are trapped on separate anions, and the hybrid was given a further start for them only where its notes say so, on one choice of atoms. So a state with several holes may lie lower than any here, by some tenths of an eV or more, which would move or add levels on the valence band's side."], "on DD-RSH-CAM": ["Our DFT code then relaxed the perfect cell and 13 of the defect's structures in DD-RSH-CAM, on the same lattice. The perfect cell's atoms moved by up to 0.01 Å, which gained 0.00 eV, and the defect's structures were given the same moves beforehand. The valence-band top and the gap of 6.87 eV are DD-RSH-CAM's by our DFT code for the crystal's own cell, whose atoms were relaxed likewise, but on a k-mesh and with its symmetry kept. That hardly changed the gap. DD-RSH-CAM's share of exact exchange falls from 100% at short range to 25% at long range, which is the inverse of the crystal's electronic permittivity, and is half way between at 0.3 Å.", "At each structure's end our DFT code searched for a lower electronic state, with the net spin free. The atoms were held in that search, so it can miss a state that is lower only once they have moved. At a charge of +3 the state that counts is that search's, with opposed moments and no net spin, and lies 0.07 eV below the state with no net spin from which the search began, which is part of its gain on relaxing.", "At a charge of −4 the defect was also relaxed from the structure and spin that it has in HSE06, which gave no clearly lower state that it holds tightly.", "With r²SCAN, VASP also relaxed the states that are stable or nearly so in a larger supercell, of 168 atoms whose images lie 13.2 Å apart, and corrected them likewise. That changed their energies by −0.03 eV at +2, −0.01 eV at +1, 0.00 eV at 0, −0.01 eV at −1, +0.01 eV at −2, +0.09 eV at −3, +0.29 eV at −4 and +0.77 eV at −5. DD-RSH-CAM wasn't run in that cell, and its energies at those charges are given the same changes. A still larger cell might move a level by up to as much again, either way. Any other charge takes the change of the nearest one that was repeated.", "As the Fermi level rises through the gap, the defect's charge goes from +2 to +1, then 0, then −1, then −2, then −4, then −5. (+2/+1) lies 0.22 eV above the valence-band top and 6.65 eV below the conduction-band bottom. (+1/0) lies 2.12 eV above the valence-band top and 4.76 eV below the conduction-band bottom. (0/−1) lies 3.21 eV above the valence-band top and 3.66 eV below the conduction-band bottom. (−1/−2) lies 4.40 eV above the valence-band top and 2.47 eV below the conduction-band bottom. (−2/−4) lies 4.94 eV above the valence-band top and 1.93 eV below the conduction-band bottom. It takes more than one electron at once (negative U), and there the charge −3 lies 0.20 eV higher. (−4/−5) lies 6.22 eV above the valence-band top and 0.65 eV below the conduction-band bottom.", "Counting from the valence-band top, the study from r²SCAN's energies, in HSE06's gap of 5.8 eV, has (+2/+1) at 0.11 eV; (+1/0) at 1.80 eV; (0/−1) at 2.92 eV; (−1/−3) at 3.90 eV; (−3/−4) at 4.29 eV; (−4/−5) at 5.34 eV. That puts (+2/+1) 5.66 eV, (+1/0) 3.97 eV, (0/−1) 2.85 eV, (−1/−3) 1.87 eV, (−3/−4) 1.48 eV and (−4/−5) 0.43 eV below HSE06's conduction-band bottom.", "At a charge of −1, with two unpaired electrons and 64% of the atoms' spin on one Ir, it has 4 N at 1.93 to 2.05 Å, where Si had 4 N at 1.73 Å, and lies 0.3 Å off the site. At a charge of 0, with one unpaired electron and 60% of the atoms' spin on one Ir, it has 4 N at 1.85 to 2.02 Å, where Si had 4 N at 1.73 Å, and lies 0.4 Å off the site. At a charge of −2, with three unpaired electrons and 69% of the atoms' spin on one Ir, it has 4 N at 2.01 to 2.11 Å, where Si had 4 N at 1.73 Å. At a charge of +1, it has 4 N at 1.81 to 1.96 Å, where Si had 4 N at 1.73 Å, and lies 0.3 Å off the site. At a charge of +2, with one unpaired electron and 81% of the atoms' spin on one Ir and two N, it has 4 N at 1.81 to 1.92 Å, where Si had 4 N at 1.73 Å.", "The defect's own relaxation in DD-RSH-CAM gained 0.42 eV at +3, 0.13 eV at +2, 0.08 eV at +1, 0.06 eV at 0, 0.06 eV at −1, 0.09 eV at −2, 0.05 eV at −3, 0.08 eV at −4 and 0.03 eV at −5.", "At a charge of 0 the defect can capture an electron from the conduction-band bottom, which frees 3.66 eV. The atoms then move, by 1.4 amu^½ Å in mass-weighted distance, and give 0.79 eV to phonons, so the emission peaks at 2.88 eV. Of that relaxation, 0.24 eV is the correction for the cell's size, mostly for the ions' polarisation beyond it. The motion and its forces are only those within the cell. By the forces that set off that motion, the phonons' mean energy is 107 meV, and so the Huang–Rhys factor is 7.3. That makes the band 0.68 eV wide at half its height in the cold, and 0.69 eV at 300 K. The two states' parabolas cross 2.6 eV up, which is the classical barrier to capture without light. Any error in DD-RSH-CAM's gap passes into these energies. Stiff modes rule the phonons' mean energy, so the Huang–Rhys factor is a lower bound. This isn't the light of a transition within Ir's own d or f shells, which wasn't calculated. This hybrid's light, as it's calculated here, wasn't checked against measurement.", "Where Ir has a partly filled d or f shell, its levels are less sure, since its starting structures and spins come from semilocal functionals, and a hybrid too can misplace such a shell. That near the valence-band top, and at so high a charge, (+2/+1) may not lie in the gap at all, given the error of the correction for the cell's size. At a charge of −5 the correction for the cell's size is 5.3 eV. It takes the charge as a point, and hasn't been tested here at so high a charge, so what rests on that state is less sure than usual.", "In the study in r²SCAN, the last hole at a charge of +2 is bound hardly more deeply, if at all, than one that traps itself in the perfect crystal, which gains 0.16 eV with its self-interaction avoided. So it may belong or pass to the host, and that charge may not be stable. In the study in r²SCAN, the last electron at a charge of −5 is bound hardly more deeply, if at all, than one that traps itself in the perfect crystal, which gains perhaps 0.28 eV with its self-interaction avoided. So it may belong or pass to the host, and that charge may not be stable.", "The search can miss holes that are trapped on separate anions, and the hybrid was given a further start for them only where its notes say so, on one choice of atoms. So a state with several holes may lie lower than any here, by some tenths of an eV or more, which would move or add levels on the valence band's side."]}, "run_times": ["HSE06 single point, with a search for lower states, in our DFT code (84 atoms): 217 s on 8 vCPUs (AMD EPYC).", "HSE06 relaxation, with a search for lower states, in our DFT code (84 atoms): 79 s on 8 vCPUs (AMD EPYC).", "HSE06 band edges of the host in our DFT code (14 atoms): 9 s on 16 vCPUs (AMD EPYC).", "HSE06 relaxation of the host's own cell in our DFT code (14 atoms): 15 s on 8 vCPUs (AMD EPYC).", "HSE06 band edges of the host in our DFT code (14 atoms): 36 s on 8 vCPUs (Intel Xeon).", "HSE06 relaxation, with a search for lower states, in our DFT code (84 atoms): 31 s on one H100.", "HSE06 relaxation, with a search for lower states, in our DFT code, 13 runs (84 atoms): 12 to 36 s each on one H200.", "DD-RSH-CAM single point, with a search for lower states, in our DFT code (84 atoms): 264 s on 8 vCPUs (AMD EPYC).", "DD-RSH-CAM relaxation, with a search for lower states, in our DFT code (84 atoms): 142 s on 8 vCPUs (AMD EPYC).", "DD-RSH-CAM band edges of the host in our DFT code (14 atoms): 12 s on 16 vCPUs (AMD EPYC).", "DD-RSH-CAM relaxation of the host's own cell in our DFT code (14 atoms): 55 s on 8 vCPUs (Intel Xeon).", "DD-RSH-CAM band edges of the host in our DFT code (14 atoms): 49 s on 8 vCPUs (Intel Xeon).", "DD-RSH-CAM relaxation, with a search for lower states, in our DFT code, 12 runs (84 atoms): 27 to 59 s each on one H200.", "DD-RSH-CAM relaxation, with a search for lower states, in our DFT code (84 atoms): 37 s on one H100.", "HSE06 single point, with a search for lower states, in our DFT code (84 atoms): 18 s on one H200.", "DD-RSH-CAM single point, with a search for lower states, in our DFT code (84 atoms): 40 s on one H200.", "HSE06 single point of a reference in our DFT code, 2 runs (1 to 2 atoms): 13 to 52 s each on 8 vCPUs (AMD EPYC).", "r²SCAN single point, with a search for lower states, in our DFT code, 8 runs (84 atoms): 32 to 175 s each on 8 vCPUs (AMD EPYC).", "r²SCAN single point of a reference in our DFT code, 2 runs (1 to 2 atoms): 2 to 5 s each on 8 vCPUs (AMD EPYC).", "G₀W₀ of the host in our DFT code (14 atoms): 9 s on 16 vCPUs (AMD EPYC).", "G₀W₀ of a doped supercell in our DFT code, 2 runs (84 atoms): 51 to 57 s each on 16 vCPUs (Intel Xeon)."]}